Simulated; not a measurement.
{"formula": "Ti4GeTe8", "space_group": "R3m", "property": "electric field gradients and quadrupole couplings", "method": {"name": "r²SCAN+rVV10", "program": "dft", "known_error": "In our tests on 74 crystals, none a known magnet or with a U, 83 quadrupole couplings lay typically 10% from the measured ones, but small ones can be far off, and in four salts with nearly degenerate d orbitals Fe's Mössbauer splittings were mostly 1.6 to 3 times too large."}, "notes": ["The gradients are for atoms at rest. Vzz is the tensor's principal value of largest size. A coupling is the size of eQVzz/h, for the isotope's tabulated quadrupole moment Q (Stone, IAEA, INDC(NDS)-0833, 2021). A site's number counts its element's sites in the structure's order.", "Spin–orbit coupling is left out, which can move the gradients at and beside Te. In our tests it moved some heavy elements' by next to nothing, and Bi's in Bi₂Se₃ by over half.", "At Ge, Te1, Te2, Te3 and Te4, a coarser mesh of k-points may change the gradient by up to a quarter, or by 0.04 × 10²¹ V/m² where it is small.", "The gradients are those of the magnetic state, whose order, uneven filling of the orbitals or slight distortion can give a site a gradient or an asymmetry that the structure's symmetry forbids. Where it makes a site's atoms differ, the largest is given. An NQR line leaves out the hyperfine field of that order, which would split it.", "The remaining notes are on the crystal's structure and ground state.", "r²SCAN+rVV10 can give a metal moments that are too large, or that the real one lacks, and can choose the wrong order."], "caution": "Some of these results are doubtful; see the notes after them.", "structure": {"cell": {"a": 7.95, "c": 19.599}, "sites": [["Ti", "3a", 0, 0, 0], ["Ti", "9b", 0.1382, 0.8618, 0.8485], ["Ge", "3a", 0, 0, 0.3808], ["Te", "3a", 0, 0, 0.2438], ["Te", "3a", 0, 0, 0.7513], ["Te", "9b", 0.1537, 0.8463, 0.0998], ["Te", "9b", 0.1612, 0.8388, 0.5983]], "relaxed_in": "r²SCAN+rVV10", "starting_structure": "a calculated one from the Open Quantum Materials Database"}, "values": {"sites": {"Ti1": {"Vzz_1e21_V_per_m2": -1.58, "asymmetry": 0.0, "Vzz_axis": "along c", "isotope": "49Ti", "quadrupole_coupling_size_MHz": 9.43, "highest_NQR_line_MHz": 2.02}, "Ti2": {"Vzz_1e21_V_per_m2": -2.83, "asymmetry": 0.55, "Vzz_axis": "towards a neighbouring Te", "isotope": "49Ti", "quadrupole_coupling_size_MHz": 16.9, "highest_NQR_line_MHz": 3.51}, "Ge": {"Vzz_1e21_V_per_m2": -0.56, "asymmetry": 0.0, "isotope": "73Ge", "quadrupole_coupling_size_MHz": 2.64, "highest_NQR_line_MHz": 0.439}, "Te1": {"Vzz_1e21_V_per_m2": 47.0, "asymmetry": 0.0}, "Te2": {"Vzz_1e21_V_per_m2": -2.39, "asymmetry": 0.0}, "Te3": {"Vzz_1e21_V_per_m2": 43.0, "asymmetry": 0.02}, "Te4": {"Vzz_1e21_V_per_m2": 3.38, "asymmetry": 0.94}}}, "ground_state": {"method": "r²SCAN+rVV10", "program": "dft", "energy_above_hull_meV_per_atom": 69, "magnetic_order": "antiferromagnetic"}, "notes_on_the_results": {"notes": ["Where the asymmetry is near 1, Vzz's sign and axis say little.", "The remaining notes are on the crystal's structure and ground state.", "The crystal's relaxation began in space group F-43m with 13 atoms in the primitive cell, and didn't keep that symmetry.", "The pattern of the opposed spins is in doubt, since the order that was lowest in rougher runs seems to lack a change of structure by which the ground state gained."]}, "run_times": {"this_property": ["r²SCAN+rVV10 single point with electric field gradients, 2 runs (26 atoms, spin-polarised): 52 s (108 k-points) and 96 s (196 k-points) on 16 vCPUs (AMD EPYC)."]}}